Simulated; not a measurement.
{"formula": "CaF2", "space_group": "Pnma", "property": "Seebeck coefficient against doping and temperature", "of": {"carriers": "electrons"}, "method": {"name": "Boltzmann equation at a constant relaxation time, on r²SCAN's bands with spin–orbit coupling", "program": "The DFT code and BoltzTraP2 26.3.1"}, "notes": ["BoltzTraP2 interpolated the bands from 113 k-points that symmetry leaves distinct, and misses further points near the edges by about 2 meV.", "Each mass is that of one parabolic band with as many electrons and the same conductivity or Seebeck coefficient.", "The values without an axis are for grains of all orientations side by side.", "While one sign of carrier conducts, the coefficient depends on how the relaxation time changes with energy, and not on its length. The second set of values has scattering in proportion to the density of states, which in doped crystals missed measurements by more, nearly always falling short, and sometimes had the wrong sign.", "Doping only moves the Fermi level in the static crystal's bands, which is crude at 10²¹ per cm³. Phonon drag and polarons are left out, and whether the crystal can be so doped or so heated isn't calculated.", "The remaining notes are on the crystal's structure and ground state.", "A real form can lie above another if it is made at high pressure or temperature. DFT can also misrank two forms, as r²SCAN puts rutile above anatase, and hcp Co above bcc.", "The gap of a halide in r²SCAN is typically 25 to 35% too narrow, by our tests."], "caution": "Some of these results are doubtful; see the notes after them.", "structure": {"cell": {"a": 5.927, "b": 3.563, "c": 6.972}, "sites": [["Ca", "4c", 0.2492, 0.25, 0.111], ["F", "4c", 0.3573, 0.25, 0.426], ["F", "4c", 0.479, 0.25, 0.8355]], "relaxed_in": "r²SCAN", "starting_structure": "a calculated one from the Materials Project"}, "values": {"net_doping_per_cm3": [1e+18, 1e+19, 1e+20, 1e+21], "seebeck_coefficient_microvolt_per_K": {"300 K": [-446, -258, -128, -46], "600 K": [-590, -394, -218, -85], "900 K": [-664, -467, -278, -116]}, "seebeck_coefficient_with_scattering_by_density_of_states_microvolt_per_K": {"300 K": [-362, -172, -39, -25], "600 K": [-478, -283, -118, -46], "900 K": [-557, -361, -180, -62]}, "seebeck_coefficient_by_axis_microvolt_per_K": {"a": {"300 K": [-449, -262, -136, -45], "600 K": [-597, -402, -225, -85], "900 K": [-670, -472, -282, -118]}, "b": {"300 K": [-441, -252, -121, -47], "600 K": [-583, -388, -214, -87], "900 K": [-662, -464, -276, -120]}, "c": {"300 K": [-450, -261, -126, -46], "600 K": [-589, -394, -217, -84], "900 K": [-662, -464, -275, -112]}}, "conductivity_over_relaxation_time_1e18_per_ohm_m_s": {"300 K": [0.042, 0.4, 3.4, 27], "600 K": [0.034, 0.33, 3.1, 26], "900 K": [0.03, 0.3, 2.9, 25]}, "conductivity_over_relaxation_time_by_axis_1e18_per_ohm_m_s": {"a": {"300 K": [0.038, 0.37, 3.2, 28], "600 K": [0.032, 0.32, 3.1, 27], "900 K": [0.03, 0.29, 2.9, 26]}, "b": {"300 K": [0.044, 0.43, 3.3, 26], "600 K": [0.033, 0.33, 3.0, 25], "900 K": [0.029, 0.29, 2.8, 24]}, "c": {"300 K": [0.043, 0.42, 3.5, 28], "600 K": [0.035, 0.34, 3.2, 27], "900 K": [0.031, 0.3, 2.9, 25]}}, "fermi_level_above_the_conduction_band_bottom_eV": {"300 K": [-0.07, 0.0, 0.09, 0.29], "600 K": [-0.21, -0.08, 0.05, 0.28], "900 K": [-0.38, -0.2, -0.01, 0.26]}, "conductivity_mass_in_electron_masses": {"300 K": [0.68, 0.7, 0.84, 1.0], "600 K": [0.84, 0.85, 0.91, 1.1], "900 K": [0.95, 0.95, 0.98, 1.1]}, "seebeck_mass_in_electron_masses": {"300 K": [0.69, 0.73, 1.1, 1.5], "600 K": [1.1, 1.1, 1.2, 1.5], "900 K": [1.3, 1.3, 1.3, 1.4]}, "highest_power_factor_over_relaxation_time_1e10_W_per_m_K2_s": {"300 K": 6.5, "600 K": 20, "900 K": 35}, "doping_at_that_power_factor_per_cm3": {"300 K": 3e+20, "600 K": 5e+20, "900 K": 7e+20}, "seebeck_coefficient_at_that_power_factor_microvolt_per_K": {"300 K": -83, "600 K": -117, "900 K": -141}, "with_a_coefficient_of_at_least_100_microvolt_per_K": {"highest_power_factor_over_relaxation_time_1e10_W_per_m_K2_s": {"300 K": 6.3}, "doping_at_that_power_factor_per_cm3": {"300 K": 2e+20}, "seebeck_coefficient_at_that_power_factor_microvolt_per_K": {"300 K": -101}}, "gap_of_these_bands_eV": 8.72}, "ground_state": {"method": "r²SCAN", "program": "dft", "energy_above_hull_meV_per_atom": 35, "magnetic_order": "none"}, "notes_on_the_results": {"notes": ["The bands have a gap of 8.72 eV, against a gap of 8.73 eV without spin–orbit coupling.", "Within 0.3 eV of their bottom, the conduction bands have minima at Γ (one valley) and at Γ (one valley, 0.09 eV higher).", "The highest power factor is sought among the dopings of 10¹⁷ to 10²¹ per cm³ that give the coefficient the carriers' own sign, and leave the Fermi level within 0.5 eV of the gap. At 300 K its coefficient is under 100 μV/K in size, so the carriers' own conduction of heat would leave a poor thermoelectric.", "The remaining notes are on the crystal's structure and ground state.", "The crystal lies 35 meV per atom above another structure of this formula, a measured one (COD 2300449) in space group Fm-3m."], "on_the_method": {"known_error": "In our only tests with gaps over 1 eV in r²SCAN, on three oxides and TiCoSb, whose gaps reach 2.2 eV, it fell short of all 14 measured coefficients, typically by a third."}}, "run_times": {"this_property": ["r²SCAN+SOC single point with band energies, 3 runs (12 atoms, 60 k-points): from 11 s (bands at 60 k-points) to 12 s (bands at 69 k-points) on 16 vCPUs (AMD EPYC), summing to 35 s.", "r²SCAN+SOC single point with band energies (12 atoms, 60 k-points, bands at 4 k-points): 13 s on 4 vCPUs (AMD EPYC).", "BoltzTraP2, band interpolation and Boltzmann transport (12 atoms, 20 bands, 113 irreducible k-points): 9 s on 4 vCPUs (AMD EPYC).", "BoltzTraP2, band interpolation and search for valleys (12 atoms, 20 bands, 113 irreducible k-points): 4 s on 4 vCPUs (AMD EPYC).", "Together these used 11 vCPU-minutes."]}}